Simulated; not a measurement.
{"material": "amorphous Al₅₈Si₄₂ oxynitride with 37% N", "family": "silicate glasses and oxynitrides", "design": {"base": "Al", "second": "Si", "second_percent": 42, "third": null, "third_percent": 0, "fourth": null, "fourth_percent": 0, "nitrogen": 37}, "nominal_atomic_percent": {"Al": 23.74, "N": 21.85, "O": 37.21, "Si": 17.19}, "method": "One cell of this glass, which learned potentials quenched from the melt and DFT then relaxed. One cell's values scatter about the glass's. Springs kept the hot anions from pairing. So fast a quench leaves more disorder than a real glass has, and the composition may really crystallise or unmix. VASP then calculated the cells in r²SCAN+rVV10 at one k-point, without spin. A cell counts as relaxed if no force is over 0.15 eV/Å. A learned potential proposes how the ions follow a strain or a field, and directions in which it slides are pinned. That can leave one cell's modulus a fifth too high. The moduli are Voigt's averages, an upper bound. Neighbours are counted within 1.32 times the cation's usual distance to its three nearest anions, and their means are over the cations. The mean bond length averages each kind of bond's median. The formation energy is from the elements' crystals and molecules, whose runs had their own cutoff and k-meshes, with no correction. The electrons' responses are plain r²SCAN's. The spectrum is of independent electrons on a finer mesh, with the empty bands raised by HSE06's shift. Tauc's line is fitted where α is 30,000 to 200,000 per cm, and no gap is given where it ends well below the cells' lowest transitions. The index is at 633 nm, from ε∞ in a finite field, with that spectrum's dispersion.", "check_against_measurements": {"summary": "Against measurements on dense films and bulk glasses of oxides and oxynitrides, this method's mean error, and its root-mean-square error in a change, were: density 1% low and 5% (45 cases); Young's modulus 18% low and 21% (29 cases); index 1% high and 3% (34 cases); dielectric constant κ 3% low and 37% (76 cases); Tauc gap 13% low and 23% (31 cases, and 1 with no value). Over amorphous materials of all sorts, they were 1% high and 2% for 50 bond lengths, and 1% high and 13% for 53 coordination numbers. No formation energy or thermal conductivity was compared.", "properties": {"density": {"bar": "met", "least_change_taken_as_resolved": "12%"}, "Young's modulus": {"bar": "missed, with an error in a change of 21% (23% among films), against a bar of 11% and 64% for predicting no change", "least_change_taken_as_resolved": "26%"}, "refractive index": {"bar": "missed, with an error in a change of 4.1% among films, against a bar of 3.5% and 19% for predicting no change", "least_change_taken_as_resolved": "7%"}, "dielectric constant κ": {"bar": "missed, with an error in a change of 37% (45% among films), against a bar of 15% and 90% for predicting no change", "least_change_taken_as_resolved": "45%"}, "Tauc gap": {"bar": "missed, with an error in a change of 23%, against a bar of 9% and 39% for predicting no change", "least_change_taken_as_resolved": "26%"}, "mean bond length": {"bar": "missed, with an error in a change of 2.7% among films, against a bar of 2% and 22% for predicting no change", "least_change_taken_as_resolved": "4%"}, "mean coordination number": {"bar": "missed, with an error in a change of 13% (15% among films), against a bar of 10% and 69% for predicting no change", "least_change_taken_as_resolved": "17%"}}}, "atoms_in_the_cell": {"Al": 24, "N": 22, "O": 37, "Si": 17}, "density_g_per_cm3": 3.036, "youngs_modulus_gpa": 181.528, "mean_coordination": 4.22, "mean_bond_length_angstrom": 1.778, "formation_energy_ev_per_atom": -2.344, "static_dielectric_constant": 7.905, "refractive_index": 1.797, "tauc_gap_ev": 5.158, "bulk_modulus_gpa": 132.619, "shear_modulus_gpa": 71.363, "electronic_dielectric_constant": 3.163, "hse06_gap_between_levels_at_gamma_ev": 4.431, "failures": [], "structure_from_the_learned_potential": {"cubic_cell_side_angstrom": 10.355, "positions_angstrom": {"Al": [[4.438, 4.609, 4.351], [9.112, 3.841, 1.298], [2.812, 2.724, 2.784], [5.493, 4.031, 9.313], [6.337, 10.245, 4.855], [6.858, 5.481, 6.771], [8.193, 5.464, 9.352], [2.952, 6.262, 6.486], [4.138, 7.39, 3.559], [9.422, 9.823, 5.678], [9.33, 8.328, 9.742], [6.364, 4.766, 1.543], [3.844, 6.242, 1.102], [6.317, 8.181, 10.173], [2.983, 2.492, 8.499], [6.592, 0.101, 1.868], [7.469, 4.772, 3.887], [2.722, 5.082, 8.895], [7.008, 8.937, 7.302], [3.16, 7.73, 9.287], [3.27, 9.328, 6.124], [9.965, 8.686, 2.056], [8.772, 1.752, 3.59], [5.823, 2.205, 3.72]], "N": [[0.311, 4.186, 5.44], [5.846, 8.073, 3.954], [2.341, 6.163, 10.336], [5.091, 9.633, 6.062], [7.125, 6.024, 2.54], [8.125, 1.038, 2.046], [0.318, 7.375, 8.818], [2.172, 8.985, 10.262], [8.747, 8.13, 3.345], [7.26, 1.618, 4.804], [1.2, 9.311, 2.631], [8.92, 5.837, 7.504], [10.043, 2.355, 0.592], [1.926, 2.393, 6.955], [6.347, 7.263, 6.79], [3.324, 0.996, 9.414], [3.626, 7.519, 5.356], [10.075, 7.959, 5.836], [9.193, 3.709, 3.181], [10.025, 4.934, 10.247], [7.932, 3.675, 6.39], [9.444, 1.153, 6.524]], "O": [[6.891, 1.158, 7.435], [10.198, 7.359, 0.922], [1.682, 5.185, 7.386], [5.975, 4.985, 5.135], [6.363, 9.548, 8.924], [3.995, 3.935, 8.374], [9.51, 9.713, 0.555], [3.072, 4.713, 5.53], [1.94, 10.013, 5.244], [7.814, 7.208, 9.907], [4.706, 7.521, 10.279], [3.59, 6.523, 8.065], [5.621, 0.495, 3.272], [8.721, 8.676, 7.993], [3.789, 2.49, 1.338], [6.76, 8.685, 1.544], [6.456, 3.574, 2.852], [4.98, 4.919, 0.474], [2.838, 9.092, 7.856], [5.801, 2.359, 9.305], [3.305, 7.787, 2.081], [8.084, 1.007, 9.667], [7.613, 4.27, 0.39], [7.702, 9.479, 5.706], [3.506, 0.01, 1.7], [9.949, 0.367, 4.146], [1.902, 3.52, 9.559], [0.852, 0.453, 8.451], [10.074, 2.95, 8.289], [5.643, 0.567, 0.469], [1.783, 1.525, 3.385], [6.628, 5.042, 8.496], [1.704, 4.092, 2.968], [8.561, 5.799, 4.997], [4.205, 2.912, 3.968], [4.19, 5.699, 2.946], [0.278, 6.154, 3.636]], "Si": [[5.377, 7.962, 5.639], [7.895, 1.972, 6.399], [9.548, 7.095, 4.449], [4.056, 1.082, 0.601], [2.479, 9.134, 1.545], [0.375, 1.68, 7.444], [2.224, 10.122, 9.031], [7.147, 7.642, 2.884], [9.019, 0.995, 0.622], [6.582, 0.961, 9.081], [1.752, 3.927, 6.284], [0.291, 3.383, 9.747], [0.643, 6.406, 10.21], [9.227, 4.69, 6.27], [0.332, 4.487, 3.715], [1.24, 0.13, 3.857], [9.705, 7.385, 7.424]]}}, "structure_relaxed_by_dft": {"cubic_cell_side_angstrom": 10.347, "positions_angstrom": {"Al": [[4.443, 4.601, 4.35], [9.099, 3.829, 1.292], [2.815, 2.728, 2.791], [5.491, 4.031, 9.296], [6.332, 10.238, 4.848], [6.851, 5.501, 6.764], [8.189, 5.453, 9.339], [2.957, 6.255, 6.486], [4.126, 7.38, 3.558], [9.417, 9.805, 5.676], [9.315, 8.32, 9.73], [6.357, 4.758, 1.539], [3.836, 6.229, 1.105], [6.313, 8.151, 10.158], [2.992, 2.487, 8.479], [6.58, 0.093, 1.865], [7.464, 4.77, 3.889], [2.725, 5.078, 8.888], [6.99, 8.977, 7.289], [3.164, 7.724, 9.287], [3.276, 9.329, 6.126], [9.952, 8.682, 2.05], [8.762, 1.747, 3.59], [5.817, 2.2, 3.718]], "N": [[0.309, 4.189, 5.438], [5.834, 8.067, 3.943], [2.334, 6.154, 10.333], [5.1, 9.631, 6.072], [7.131, 6.018, 2.529], [8.114, 1.037, 2.046], [0.305, 7.367, 8.812], [2.162, 8.972, 10.257], [8.736, 8.123, 3.336], [7.249, 1.616, 4.801], [1.197, 9.306, 2.631], [8.903, 5.836, 7.496], [10.045, 2.351, 0.594], [1.929, 2.387, 6.939], [6.347, 7.278, 6.794], [3.324, 0.993, 9.41], [3.622, 7.519, 5.356], [10.067, 7.956, 5.829], [9.18, 3.702, 3.176], [10.012, 4.928, 10.233], [7.924, 3.663, 6.387], [9.442, 1.146, 6.517]], "O": [[6.904, 1.112, 7.434], [10.182, 7.358, 0.92], [1.684, 5.184, 7.379], [5.977, 4.981, 5.135], [6.357, 9.534, 8.938], [3.995, 3.936, 8.357], [9.495, 9.704, 0.55], [3.077, 4.711, 5.524], [1.942, 10.013, 5.246], [7.809, 7.195, 9.894], [4.703, 7.505, 10.283], [3.588, 6.519, 8.066], [5.615, 0.49, 3.27], [8.708, 8.683, 7.98], [3.788, 2.499, 1.343], [6.756, 8.674, 1.529], [6.441, 3.577, 2.859], [4.974, 4.913, 0.468], [2.841, 9.085, 7.857], [5.788, 2.358, 9.267], [3.298, 7.776, 2.081], [8.077, 1.022, 9.664], [7.602, 4.256, 0.385], [7.698, 9.474, 5.685], [3.517, 0.006, 1.69], [9.936, 0.367, 4.142], [1.908, 3.511, 9.546], [0.855, 0.456, 8.449], [10.07, 2.951, 8.277], [5.649, 0.593, 0.464], [1.78, 1.526, 3.374], [6.624, 5.043, 8.483], [1.701, 4.088, 2.971], [8.552, 5.793, 4.994], [4.201, 2.9, 3.98], [4.187, 5.686, 2.945], [0.275, 6.147, 3.629]], "Si": [[5.372, 7.96, 5.637], [7.89, 1.961, 6.395], [9.539, 7.092, 4.442], [4.054, 1.092, 0.597], [2.477, 9.127, 1.545], [0.38, 1.677, 7.433], [2.221, 10.11, 9.033], [7.138, 7.635, 2.878], [9.014, 0.998, 0.625], [6.57, 0.952, 9.086], [1.752, 3.925, 6.273], [0.294, 3.378, 9.739], [0.638, 6.402, 10.201], [9.214, 4.683, 6.273], [0.324, 4.482, 3.713], [1.236, 0.132, 3.856], [9.689, 7.385, 7.416]]}}, "run_times": ["melt and quench on the learned potential PET-MAD-S 1.6 (with VASP's single points, to correct its pressure), 6 runs (98 to 100 atoms): 4,850 to 7,965 s each on 4 vCPUs (AMD EPYC, Intel Xeon).", "r²SCAN+rVV10 relaxation in VASP, 6 runs (98 to 100 atoms): 240 to 401 s each on 16 vCPUs (AMD EPYC, Intel Xeon).", "r²SCAN response to a field in VASP, 4 runs (98 to 100 atoms): 386 to 1,027 s each on 16 vCPUs (AMD EPYC, Intel Xeon).", "r²SCAN+rVV10 force constants in VASP, 4 runs (98 to 100 atoms): 380 to 631 s each on 16 vCPUs (AMD EPYC).", "r²SCAN+rVV10 elastic constants in VASP, 6 runs (98 to 100 atoms): 502 to 1,014 s each on 16 vCPUs (AMD EPYC, Intel Xeon).", "HSE06 levels in VASP, 4 runs (98 to 100 atoms): 81 to 133 s each on 16 vCPUs (AMD EPYC, Intel Xeon).", "r²SCAN optical spectrum in VASP, 4 runs (98 to 100 atoms): 279 to 553 s each on 16 vCPUs (AMD EPYC)."]}